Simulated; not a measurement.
{"formula": "HfO2", "space_group": "P4_2/nmc", "property": "a dopant's or impurity's charge states, levels and formation energy", "of": {"defect": "Mn on Hf's site"}, "series": ["Guests on Hf's site in HfO2 (P4_2/nmc)", "Mn on Hf's site in different crystals"], "results": {"r²SCAN": {"method": {"name": "r²SCAN supercell at one k-point, searched from several starting structures in PBEsol, corrected for its size, and set against HSE06's band edges", "program": "VASP 6.6.1 for the supercells and the alignment of the band edges, and our DFT code for the host's permittivities, gap in HSE06 and competing phases, with our own scripts for the search, the relaxations and the size correction", "known_error": "As it's run here, against 45 measured levels of 3d metals on a site (19 in Si or Ge), this method was 0.21 eV off on average, or 17% of the gap (101% at worst), and mostly too high, where guessing mid-gap is 24% off. Any that it didn't find in the gap (8) count as at its edge. That missed our pass mark, since it often mistook the change from one guest to another. As it's run here, 30 levels of 3d metals were 0.19 eV from measured ones on average, or 22% of their mean depth, and mostly too high. Any that it didn't find in the gap (1) count as at its edge. The tests of the method as it's run here weren't blind: the calculation, and our rules for which values count, were refined after results on those cases had been seen, though nothing was fitted to them. With earlier builds and no larger supercell, a blind test passed our mark on 28 levels of Ti to Cu, nearly all in tetrahedral semiconductors, whose depths were 0.18 eV from measured ones on average (21% of the mean depth), though both in gaps of over 3.5 eV were 0.8 eV too high. Formation energies were checked only for 8 interstitial 3d metals in Si, and were 0.43 eV (16%) from measured ones on average, and mostly too low.", "formation_energies": "They are VASP's, and aren't shifted to our DFT code's, since no repeat in that code gave one. Only one of the host's elements is set by our DFT code's formation energy of the host. VASP's PAW files here are lighter, and on 247 binary compounds such files' formation energies differed from our DFT code's by 2% on average, but by up to 0.6 eV an ion in oxides."}, "values": {"stable_charges": null, "transition_levels": null, "formation_energy_with_fermi_level_at_valence_band_top_eV": null, "formation_energy_with_fermi_level_in_mid_gap_eV": null}}, "HSE06": {"method": {"name": "HSE06 supercell at one k-point, with the atoms relaxed from where r²SCAN left them after a search in PBEsol, and corrected for its size", "program": "Our DFT code, after the semilocal runs in VASP 6.6.1, with our own scripts for the search, the relaxations and the size correction", "known_error": "As it's run here, against 45 measured levels of 3d metals on a site (19 in Si or Ge), this method was 0.18 eV off on average, or 16% of the gap (101% at worst), where guessing mid-gap is 24% off. Any that it didn't find in the gap (7) count as at its edge. That missed our pass mark, since it often mistook the change from one guest to another. As it's run here, 30 levels of 3d metals were 0.18 eV from measured ones on average, or 21% of their mean depth. Any that it didn't find in the gap (5) count as at its edge. The tests of the method as it's run here weren't blind: the calculation, and our rules for which values count, were refined after results on those cases had been seen, though nothing was fitted to them."}, "values": {"stable_charges": null, "transition_levels": null}}, "DD-RSH-CAM": {"method": {"name": "DD-RSH-CAM supercell at one k-point, with the atoms relaxed from where r²SCAN left them after a search in PBEsol, and corrected for its size", "program": "Our DFT code, after the semilocal runs in VASP 6.6.1, with our own scripts for the search, the relaxations and the size correction", "known_error": "As it's run here, against 42 measured levels of 3d metals on a site (19 in Si or Ge), this method was 0.23 eV off on average, or 19% of the gap (89% at worst), where guessing mid-gap is 24% off. Any that it didn't find in the gap (7) count as at its edge. That missed our pass mark, since it often mistook the change from one guest to another. It gave no value for 3 more. As it's run here, 27 levels of 3d metals were 0.44 eV from measured ones on average, or 51% of their mean depth. We count that as a miss. Any that it didn't find in the gap (7) count as at its edge. It gave no value for 3 more, which may be the harder ones. The tests of the method as it's run here weren't blind: the calculation, and our rules for which values count, were refined after results on those cases had been seen, though nothing was fitted to them."}, "values": {"stable_charges": null, "transition_levels": null}}}, "explaining_quantities": {"about": "These are for the first supercell, and the charges that came out stable, except those whose energy is only an estimate. Each functional relaxes from the last one's structure, and stops once it's predicted to gain under 8 meV more (16 in r²SCAN, after its first step), so distances may be a few hundredths of an Å off its own minimum, or still the last one's. One k-point can split bonds that should be equal, by as much as 6% for a soft centre in a narrow gap, and so a splitting of that size doesn't show a real distortion. A guest's move off its site may be false too. Orbitals are Kohn–Sham ones at the supercell's one k-point, which misses the band edges, and count from that functional's own valence-band top with no correction for the cell's charge, so they aren't transition levels. The nearest atoms needn't all be bonded.", "host_band_edges_on_r²SCAN's_structure_with_the_mean_potentials_aligned": {"r²SCAN": {"valence_band_top_eV": 0.0, "conduction_band_bottom_eV": 5.25}, "HSE06": {"valence_band_top_eV": -0.68, "conduction_band_bottom_eV": 5.68}}, "r²SCAN": {"moments_and_shares": "within VASP's atomic spheres", "nearest_atoms_of_the_replaced_atom_Å": {"O": [2.05, 2.05, 2.05, 2.05, 2.39, 2.39, 2.39, 2.39]}, "by_charge": {"+3": {"is_settled": false, "nearest_atoms_Å": {"O": [1.63, 1.63, 1.63, 1.63, 2.71, 2.72, 2.72, 2.72]}, "guest_off_its_site_Å": 0.01, "largest_move_of_a_host_atom_Å": 0.45, "the_cell's_moment_μB": 0, "highest_filled_orbital": {"eV": 0.07, "percent_on_the_guest": 0}, "lowest_empty_orbital": {"eV": 0.69, "percent_on_the_guest": 55}}, "+2": {"is_settled": false, "nearest_atoms_Å": {"O": [1.67, 1.67, 1.67, 1.68, 2.71, 2.71, 2.74, 2.74]}, "guest_off_its_site_Å": 0.01, "largest_move_of_a_host_atom_Å": 0.39, "the_cell's_moment_μB": 1, "moment_on_the_guest_μB": 1.01, "highest_filled_orbital": {"eV": 0.14, "percent_on_the_guest": 42}, "lowest_empty_orbital": {"eV": 0.63, "percent_on_the_guest": 52}}, "+1": {"is_settled": false, "no_atom_moved_in_this_functional": true, "nearest_atoms_Å": {"O": [1.73, 1.73, 1.73, 1.73, 2.71, 2.72, 2.73, 2.74]}, "guest_off_its_site_Å": 0.01, "largest_move_of_a_host_atom_Å": 0.36, "the_cell's_moment_μB": 2, "highest_filled_orbital": {"eV": 0.22, "percent_on_the_guest": 43}, "lowest_empty_orbital": {"eV": 2.0, "percent_on_the_guest": 61}}, "0": {"is_settled": false, "no_atom_moved_in_this_functional": true, "nearest_atoms_Å": {"O": [1.87, 1.87, 1.97, 1.97, 2.01, 2.01, 3.04, 3.04]}, "guest_off_its_site_Å": 0.38, "largest_move_of_a_host_atom_Å": 0.42, "the_cell's_moment_μB": 3, "moment_on_the_guest_μB": 2.91, "highest_filled_orbital": {"eV": 0.21, "percent_on_the_guest": 27}, "lowest_empty_orbital": {"eV": 2.43, "percent_on_the_guest": 59}}, "-1": {"is_settled": false, "no_atom_moved_in_this_functional": true, "nearest_atoms_Å": {"O": [1.92, 1.95, 2.0, 2.27, 2.46, 2.91, 2.95]}, "guest_off_its_site_Å": 0.32, "largest_move_of_a_host_atom_Å": 0.35, "the_cell's_moment_μB": 4, "moment_on_the_guest_μB": 3.73, "highest_filled_orbital": {"percent_on_the_guest": 58}, "lowest_empty_orbital": {"eV": 2.94, "percent_on_the_guest": 62}}, "-2": {"is_settled": false, "no_atom_moved_in_this_functional": true, "nearest_atoms_Å": {"O": [2.1, 2.11, 2.12, 2.12, 2.44, 2.59, 2.59, 2.61]}, "guest_off_its_site_Å": 0.04, "largest_move_of_a_host_atom_Å": 0.26, "the_cell's_moment_μB": 5, "moment_on_the_guest_μB": 4.54, "highest_filled_orbital": {"eV": 1.96, "percent_on_the_guest": 72}, "lowest_empty_orbital": {"eV": 5.43, "percent_on_the_guest": 3}}, "-4": {"is_settled": false, "nearest_atoms_Å": {"O": [2.06, 2.11, 2.11, 2.14, 2.73], "Hf": [2.83, 2.91, 3.0]}, "guest_off_its_site_Å": 0.98, "largest_move_of_a_host_atom_Å": 0.43, "the_cell's_moment_μB": 3, "moment_on_the_guest_μB": 3.72, "highest_filled_orbital": {"eV": 4.45, "percent_on_the_guest": 48}, "lowest_empty_orbital": {"eV": 4.93, "percent_on_the_guest": 10}}}}, "DD-RSH-CAM": {"moments_and_shares": "Hirshfeld's and Voronoi's, in our DFT code", "nearest_atoms_of_the_replaced_atom_Å": {"O": [2.06, 2.06, 2.06, 2.06, 2.38, 2.38, 2.38, 2.39]}, "by_charge": {"+2": {"is_settled": false, "nearest_atoms_Å": {"O": [1.7, 1.75, 1.76, 1.88, 1.91, 2.82, 2.85, 3.0]}, "guest_off_its_site_Å": 0.5, "largest_move_of_a_host_atom_Å": 0.68, "the_cell's_moment_μB": 1, "moment_on_the_guest_μB": 2.79, "highest_filled_orbital": {"eV": -0.03, "percent_on_the_guest": 0}, "lowest_empty_orbital": {"eV": 2.97, "percent_on_the_guest": 31}}, "0": {"is_settled": false, "nearest_atoms_Å": {"O": [1.86, 1.86, 1.96, 1.96, 1.98, 1.98, 3.04, 3.04]}, "guest_off_its_site_Å": 0.39, "largest_move_of_a_host_atom_Å": 0.42, "the_cell's_moment_μB": 3, "moment_on_the_guest_μB": 3.15, "highest_filled_orbital": {"eV": 0.0, "percent_on_the_guest": 2}, "lowest_empty_orbital": {"eV": 4.49, "percent_on_the_guest": 50}}, "-1": {"is_settled": false, "nearest_atoms_Å": {"O": [1.92, 1.95, 1.98, 2.27, 2.42, 2.89, 2.93]}, "guest_off_its_site_Å": 0.32, "largest_move_of_a_host_atom_Å": 0.34, "the_cell's_moment_μB": 4, "moment_on_the_guest_μB": 3.8, "highest_filled_orbital": {"eV": 0.1, "percent_on_the_guest": 15}, "lowest_empty_orbital": {"eV": 5.58, "percent_on_the_guest": 58}}, "-2": {"is_settled": false, "nearest_atoms_Å": {"O": [2.13, 2.14, 2.15, 2.15, 2.43, 2.56, 2.56, 2.57]}, "guest_off_its_site_Å": 0.03, "largest_move_of_a_host_atom_Å": 0.24, "the_cell's_moment_μB": 5, "moment_on_the_guest_μB": 4.64, "highest_filled_orbital": {"eV": 0.66, "percent_on_the_guest": 37}, "lowest_empty_orbital": {"eV": 7.6, "percent_on_the_guest": 1}}, "-4": {"is_settled": false, "nearest_atoms_Å": {"O": [2.1, 2.11, 2.17, 2.19, 2.44, 2.55, 2.56, 2.6]}, "guest_off_its_site_Å": 0.05, "largest_move_of_a_host_atom_Å": 0.57, "the_cell's_moment_μB": 3, "moment_on_the_guest_μB": 4.59, "highest_filled_orbital": {"eV": 5.2, "percent_on_the_guest": 0}, "lowest_empty_orbital": {"eV": 6.69, "percent_on_the_guest": 0}}}}}, "structure": {"host": {"relaxed_in": "r²SCAN", "relaxed_by": "our DFT code", "origin_choice": 2, "cell": {"a": 3.576, "c": 5.202}, "sites": [["Hf", "2a", 0.75, 0.25, 0.75], ["O", "4d", 0.25, 0.25, 0.0538]], "starting_structure": "a calculated one from the Materials Project"}, "defect_in_r²SCAN": {"supercell_vectors_Å": [[3.576, 7.153, -5.202], [3.576, 7.153, 5.202], [7.153, -3.576, -5.202]], "the_16_nearest_atoms_from_the_guest_by_charge_Å": {"+3, not settled": [["O", -0.05, -1.37, 0.88], ["O", 0.05, 1.38, 0.88], ["O", -1.37, 0.05, -0.88], ["O", 1.38, -0.05, -0.87], ["O", -0.07, -2.13, -1.68], ["O", 2.13, -0.07, 1.69], ["O", 0.06, 2.13, -1.69], ["O", -2.14, 0.06, 1.68], ["Hf", 3.64, -0.01, 0.14], ["Hf", 0.0, 3.64, -0.14], ["Hf", 1.82, 1.71, 2.66], ["Hf", -0.01, -3.65, -0.14], ["Hf", -3.65, 0.0, 0.14], ["Hf", -1.71, 1.82, -2.66], ["Hf", 1.7, -1.83, -2.66], ["Hf", -1.83, -1.71, 2.67]], "+2, not settled": [["O", 0.06, 1.44, 0.84], ["O", -1.43, 0.05, -0.87], ["O", 1.43, -0.06, -0.86], ["O", -0.06, -1.44, 0.85], ["O", -2.11, 0.06, 1.69], ["O", 2.12, -0.05, 1.7], ["O", -0.05, -2.13, -1.72], ["O", 0.05, 2.14, -1.72], ["Hf", 0.0, -3.59, -0.13], ["Hf", -3.59, 0.01, 0.11], ["Hf", 3.59, 0.0, 0.11], ["Hf", 0.01, 3.6, -0.13], ["Hf", -1.81, -1.72, 2.64], ["Hf", 1.81, 1.73, 2.65], ["Hf", 1.73, -1.81, -2.67], ["Hf", -1.72, 1.82, -2.68]], "+1, not settled": [["O", -1.48, 0.02, -0.89], ["O", -0.01, -1.49, 0.88], ["O", 1.49, -0.01, -0.89], ["O", 0.02, 1.5, 0.87], ["O", -2.11, 0.02, 1.7], ["O", 2.12, -0.02, 1.71], ["O", -0.02, -2.12, -1.72], ["O", 0.02, 2.13, -1.73], ["Hf", -3.56, -0.01, 0.07], ["Hf", 3.56, 0.02, 0.07], ["Hf", 0.01, -3.56, -0.09], ["Hf", -0.01, 3.56, -0.09], ["Hf", -1.81, -1.76, 2.63], ["Hf", 1.81, 1.76, 2.63], ["Hf", -1.76, 1.81, -2.65], ["Hf", 1.76, -1.81, -2.64]], "0, not settled": [["O", 0.1, 1.8, 0.47], ["O", -0.1, -1.8, 0.47], ["O", -1.48, 0.0, -1.29], ["O", 1.48, 0.0, -1.29], ["O", 1.6, -0.04, 1.22], ["O", -1.6, 0.04, 1.22], ["O", 0.04, 2.17, -2.13], ["O", -0.04, -2.17, -2.13], ["Hf", -1.76, -1.85, 2.15], ["Hf", 1.76, 1.85, 2.16], ["Hf", -3.4, -0.01, -0.47], ["Hf", 3.4, 0.01, -0.47], ["Hf", -1.87, 1.81, 2.28], ["Hf", 1.87, -1.81, 2.28], ["O", 0.02, -1.64, 3.13], ["O", -0.02, 1.64, 3.13]], "-1, not settled": [["O", -0.25, -1.8, 0.55], ["O", -0.15, 1.81, 0.64], ["O", -1.54, 0.04, -1.2], ["O", 1.59, -0.03, 1.21], ["O", 1.73, -0.01, -1.46], ["O", -2.03, 0.0, 1.39], ["O", 0.09, 2.1, -2.01], ["O", 0.0, -2.11, -2.06], ["Hf", 1.79, 1.77, 2.25], ["Hf", -1.76, -1.84, 2.26], ["Hf", -1.8, 1.79, 2.29], ["Hf", -3.42, 0.0, -0.34], ["Hf", 1.9, -1.8, 2.31], ["Hf", 3.48, -0.03, -0.43], ["O", 0.05, -1.64, 3.17], ["Hf", 0.09, 3.57, -0.41]], "-2, not settled": [["O", -1.79, -0.02, -1.1], ["O", 1.78, 0.0, -1.13], ["O", -0.12, 1.83, 1.05], ["O", -0.08, -1.83, 1.07], ["O", 1.86, -0.01, 1.58], ["O", -0.01, -1.99, -1.66], ["O", -0.03, 1.98, -1.68], ["O", -2.05, -0.01, 1.61], ["Hf", 3.48, -0.03, -0.04], ["Hf", 0.02, 3.5, -0.08], ["Hf", -3.51, 0.01, -0.06], ["Hf", -0.02, -3.52, -0.06], ["Hf", 1.75, 1.76, 2.57], ["Hf", -1.75, -1.78, 2.59], ["Hf", 1.78, -1.8, 2.55], ["Hf", -1.8, 1.78, 2.58]], "-4, not settled": [["O", -1.97, 0.0, 0.59], ["O", 2.03, 0.0, 0.56], ["O", 0.21, -2.09, 0.22], ["O", 0.02, 2.12, 0.23], ["O", -1.69, -0.03, -2.14], ["Hf", -1.45, -1.75, 1.68], ["Hf", -1.6, 1.76, 1.68], ["Hf", 1.75, 1.77, 1.67], ["O", 2.02, 0.04, -2.23], ["Hf", 1.93, -1.8, 1.65], ["O", 0.19, -2.0, -2.58], ["O", 0.11, 2.0, -2.58], ["O", 0.25, -1.9, 2.82], ["O", 0.08, 1.94, 2.85], ["Hf", -3.35, 0.02, -1.03], ["O", -1.6, -0.04, 3.19]]}}}, "notes": {"on all the methods": ["Charges from +3 to −4 were calculated, in a supercell of 60 atoms whose images lie 9.5 Å apart. There, at one mean-value k-point, away from Γ, VASP relaxed 54 defect structures with PBEsol, and then, with r²SCAN, the best at each charge that the defect held. A relaxation stops, often at its first step in the second functional, once it is predicted to gain under 4 meV more in the first or 8 meV in the second (16 after its first step), and that gain is counted. One that runs out of steps may have up to 50 meV left. The size correction (after Kumagai and Oba) uses a static permittivity of 17 to 175 by axis.", "Every value leaves out spin–orbit coupling, which in r²SCAN hardly changes the host's gap.", "The host was relaxed with its symmetry kept. On a coarser k-mesh that both codes took, VASP's gap with the supercell's PAW files differs from our DFT code's in HSE06 by −0.059 eV (−0.9%), and in DD-RSH-CAM by −0.156 eV (−2.1%). The conduction-band bottom is set by our DFT code's gap, so depths below it from VASP's cells would change by as much against VASP's own.", "DD-RSH-CAM's share of exact exchange comes from the electronic permittivity in r²SCAN, and wasn't made self-consistent. Fitted to the screening in the random-phase approximation on r²SCAN's bands, its inverse range is 1.53 Å⁻¹.", "The search can miss a lower structure. In the quickest 59 settled defects of a random sample, twelve further random starting structures at each charge that they held lowered the least energy at some Fermi level by over 0.1 eV in 8, in r²SCAN's first supercell, and by up to 1.3 eV (26% of that gap). This record's search had no such random structures.", "To scale any error here, 0.1 eV is 1.6% of this crystal's gap in HSE06. The tests and other runs of ours that the methods' notes cite mostly used earlier builds of the programs."], "on r²SCAN": ["The band edges are HSE06's, by our DFT code, 6.4 eV apart, with the top placed by VASP. Aligned by the mean electrostatic potential, HSE06's valence-band top lies 0.68 eV below r²SCAN's, and its conduction-band bottom 0.43 eV above r²SCAN's, whose gap is 5.25 eV with the supercell's settings. Unless it is said below, a deep level stays put while those edges move, so its depth changes by that edge's shift.", "The defect's levels aren't settled, since at a charge of −3 a rearrangement reached the far half of the cell. Started from the same rearrangement, the perfect supercell gains nothing that matters in PBEsol, so the rearrangement is the defect's own, and reaches too far for this cell.", "The study goes on without counting those runs of the defect, so none of the numbers below is settled. It takes more than one electron at once (negative U), and there the charge −3 lies 1.30 eV higher.", "At a charge of +3, it has 4 O at 1.63 Å, where Hf had 8 O at 2.06 to 2.39 Å (of which 4 O are now 2.72 Å away). At a charge of +2, with one unpaired electron and 89% of the atoms' spin on one Mn, it has 4 O at 1.67 Å, where Hf had 8 O at 2.06 to 2.39 Å (of which 4 O are now 2.71 to 2.74 Å away). At a charge of +1, with two unpaired electrons and 94% of the atoms' spin on one Mn, it has 4 O at 1.73 Å, where Hf had 8 O at 2.06 to 2.39 Å (of which 4 O are now 2.71 to 2.74 Å away). At a charge of 0, with three unpaired electrons and 93% of the atoms' spin on one Mn, it has 6 O at 1.87 to 2.01 Å, where Hf had 8 O at 2.06 to 2.39 Å (of which 2 O are now 3.04 Å away), and lies 0.4 Å off the site. At a charge of −1, with four unpaired electrons and 95% of the atoms' spin on one Mn, it has 6 O at 1.90 to 2.46 Å, where Hf had 8 O at 2.06 to 2.39 Å (of which 2 O are now 2.91 to 2.95 Å away), and lies 0.3 Å off the site.", "Where the energy is below zero, the defect would form until it had moved the Fermi level.", "At a charge of −1 the defect can capture an electron from the conduction-band bottom, which frees 3.47 eV. Its luminescence isn't settled, since its levels aren't, so these numbers are only for information. The atoms then move, by 6.2 amu^½ Å in mass-weighted distance, and give 1.89 eV to phonons, so the emission peaks at 1.58 eV. Of that relaxation, 0.47 eV is the correction for the cell's size, mostly for the ions' polarisation beyond it. The motion and its forces are only those within the cell. By the forces that set off that motion, the phonons' mean energy is 56 meV, and so the Huang–Rhys factor is 34. That makes the band 0.77 eV wide at half its height in the cold, and 0.86 eV at 300 K. The two states' parabolas cross 0.33 eV up, which is the classical barrier to capture without light. Any error in HSE06's gap passes into these energies.", "At a charge of −3 and −4 at least one starting structure didn't settle, or moved atoms too far out for this cell, and is left out. Where Mn has a partly filled d or f shell, its levels are less sure, since r²SCAN misplaces such a shell. That near the conduction-band bottom, and at so high a charge, (−2/−4) may not lie in the gap at all, given the error of the correction for the cell's size. The search stops at a charge of −4, though the defect may have room for more electrons. So a level may be missing, and the formation energy too high where the Fermi level is high. Runs beyond it were made, but some didn't settle or moved atoms too far out for this cell.", "These further numbers aren't settled. Another state at a charge of −3 isn't counted, since a rearrangement reached the far half of the cell. If it is counted, then by r²SCAN's own states, at +3, +2, +1, 0, −1, −2, −3 and −4, (−2/−3) lies 0.71 eV below the conduction-band bottom.", "The chemical potentials rest on energies at 0 K in r²SCAN, by our DFT code, of the elements, the host and any competing phases, each relaxed within its symmetry and searched for lower magnetic states in small cells. Those phases were picked from lists of known and predicted crystals by earlier calculations and learned potentials' estimates, so one may have been missed. Unmeasured cells that seem to be only the host with a little of the guest weren't counted.", "The formation energy depends only on the difference between the two chemical potentials, and other pairs may give the same.", "Only the nearest neighbours are listed, so longer bonds may be left out."], "on HSE06": ["The defect's levels aren't settled, since at a charge of −3 a rearrangement reached the far half of the cell. Started from the same rearrangement, the perfect supercell gains nothing that matters in PBEsol, so the rearrangement is the defect's own, and reaches too far for this cell. The study goes on without counting those runs of the defect, so none of the numbers below is settled.", "Our DFT code then relaxed the perfect cell and ten of the defect's structures in HSE06, on the same lattice. The perfect cell's atoms moved by up to 0.02 Å, which gained 0.04 eV, and the defect's structures were given the same moves beforehand. The valence-band top and the gap of 6.33 eV are HSE06's by our DFT code for the crystal's own cell, whose atoms were relaxed likewise, but on a k-mesh and with its symmetry kept. That narrowed the gap by 0.03 eV.", "At each structure's end our DFT code searched for a lower electronic state, with the net spin free. The atoms were held in that search, so it can miss a state that is lower only once they have moved. At a charge of −3 the state that counts is that search's, with four unpaired electrons, and lies 2.28 eV below the state with two unpaired electrons from which the search began, which is part of its gain on relaxing.", "Its levels in HSE06 aren't settled, since not every run finished soundly.", "These further numbers aren't settled. A state at a charge of −4 isn't counted, since in the hybrid even the atoms far from the defect moved a long way. Another state at a charge of −3 isn't counted, since a rearrangement reached the far half of the cell before the hybrid's own relaxation."], "on DD-RSH-CAM": ["The defect's levels aren't settled, since at a charge of −3 a rearrangement reached the far half of the cell. Started from the same rearrangement, the perfect supercell gains nothing that matters in PBEsol, so the rearrangement is the defect's own, and reaches too far for this cell. The study goes on without counting those runs of the defect, so none of the numbers below is settled.", "Our DFT code then relaxed the perfect cell and ten of the defect's structures in DD-RSH-CAM, on the same lattice. The perfect cell's atoms moved by up to 0.02 Å, which gained 0.02 eV, and the defect's structures were given the same moves beforehand. The valence-band top and the gap of 7.35 eV are DD-RSH-CAM's by our DFT code for the crystal's own cell, whose atoms were relaxed likewise, but on a k-mesh and with its symmetry kept. That narrowed the gap by 0.01 eV. DD-RSH-CAM's share of exact exchange falls from 100% at short range to 21% at long range, which is the inverse of the crystal's electronic permittivity, and is half way between at 0.3 Å. Where a band edge is made of d levels whose shell isn't full, DD-RSH-CAM's gap can be far too wide: by 1 to 3 eV in the monoxides from MnO to NiO (Liu et al., 2020, J. Phys.: Condens. Matter 32, 015502). In our tests it is 0.7 eV too wide in TiO₂, whose shell is empty, and in LiCoO₂, whose cobalt has no moment, it is 6.5 eV where HSE06 gives 4.2.", "At each structure's end our DFT code searched for a lower electronic state, with the net spin free. The atoms were held in that search, so it can miss a state that is lower only once they have moved. At a charge of −3 the state that counts is that search's, with four unpaired electrons, and lies 2.48 eV below the state with two unpaired electrons from which the search began, which is part of its gain on relaxing.", "It takes more than one electron at once, but there the charge −3 lies 0.06 eV higher, so near that a negative U isn't shown.", "That puts (+3/+2) 5.35 eV, (+2/+1) 5.28 eV, (+1/0) 5.00 eV, (0/−1) 3.96 eV, (−1/−2) 3.47 eV and (−2/−4) 0.29 eV below HSE06's conduction-band bottom.", "At a charge of +2, with one unpaired electron and 60% of the atoms' spin on one Mn, it has 5 O at 1.70 to 1.91 Å, where Hf had 8 O at 2.07 to 2.38 Å (of which 3 O are now 2.82 to 3.00 Å away), and lies 0.5 Å off the site. At a charge of 0, with three unpaired electrons and 92% of the atoms' spin on one Mn, it has 6 O at 1.86 to 1.98 Å, where Hf had 8 O at 2.07 to 2.38 Å (of which 2 O are now 3.04 Å away), and lies 0.4 Å off the site. At a charge of −1, with four unpaired electrons and 95% of the atoms' spin on one Mn, it has 6 O at 1.90 to 2.42 Å, where Hf had 8 O at 2.07 to 2.38 Å (of which 2 O are now 2.89 to 2.93 Å away), and lies 0.3 Å off the site. At a charge of −2, with five unpaired electrons and 93% of the atoms' spin on one Mn, it has 8 O at 2.13 to 2.57 Å, where Hf had 8 O at 2.07 to 2.38 Å. At a charge of −4, with three unpaired electrons and 71% of the atoms' spin on one Mn, it has 7 O at 2.10 to 2.56 Å, where Hf had 8 O at 2.07 to 2.38 Å (of which 1 O is now 2.60 Å away).", "The defect's own relaxation in DD-RSH-CAM gained 0.47 eV at +3, 1.17 eV at +2, 0.02 eV at +1, 0.02 eV at 0, 0.02 eV at −1, 0.03 eV at −2, 3.51 eV at −3 and 1.72 eV at −4.", "At a charge of −1 the defect can capture an electron from the conduction-band bottom, which frees 4.55 eV. Its luminescence isn't settled, since its levels aren't, so these numbers are only for information. The atoms then move, by 6.0 amu^½ Å in mass-weighted distance, and give 2.25 eV to phonons, so the emission peaks at 2.30 eV. Of that relaxation, 0.50 eV is the correction for the cell's size, mostly for the ions' polarisation beyond it. The motion and its forces are only those within the cell. By the forces that set off that motion, the phonons' mean energy is 65 meV, and so the Huang–Rhys factor is 35. That makes the band 0.90 eV wide at half its height in the cold, and 0.98 eV at 300 K. The two states' parabolas cross 0.59 eV up, which is the classical barrier to capture without light. Any error in DD-RSH-CAM's gap passes into these energies.", "At a charge of −3 and −4 at least one starting structure didn't settle, or moved atoms too far out for this cell, and is left out. Where Mn has a partly filled d or f shell, its levels are less sure, since its starting structures and spins come from semilocal functionals, and a hybrid too can misplace such a shell. The search stops at a charge of −4, though the defect may have room for more electrons. So a level may be missing where the Fermi level is high. Runs beyond it were made, but some didn't settle or moved atoms too far out for this cell.", "These further numbers aren't settled. Another state at a charge of −3 isn't counted, since a rearrangement reached the far half of the cell before the hybrid's own relaxation. If it is counted, then by DD-RSH-CAM's own states, at +3, +2, +1, 0, −1, −2, −3 and −4, the uncounted state at a charge of −3 misses being stable by 0.05 eV.", "Only the nearest neighbours are listed, so longer bonds may be left out."]}, "run_times": ["HSE06 single point, with a search for lower states, in our DFT code (60 atoms): 15 s on one H200.", "HSE06 relaxation, with a search for lower states, in our DFT code (60 atoms): 15 s on one H200.", "HSE06 band edges of the host in our DFT code (6 atoms): 10 s on 16 vCPUs (AMD EPYC).", "HSE06 relaxation of the host's own cell in our DFT code (6 atoms): 26 s on 8 vCPUs (Intel Xeon).", "HSE06 band edges of the host in our DFT code (6 atoms): 33 s on 8 vCPUs (Intel Xeon).", "HSE06 relaxation, with a search for lower states, in our DFT code, 10 runs (60 atoms): 466 to 3,937 s each on 8 vCPUs (AMD EPYC, Intel Xeon).", "DD-RSH-CAM single point, with a search for lower states, in our DFT code (60 atoms): 37 s on one H200.", "DD-RSH-CAM relaxation, with a search for lower states, in our DFT code (60 atoms): 14 s on one H200.", "DD-RSH-CAM band edges of the host in our DFT code (6 atoms): 11 s on 16 vCPUs (AMD EPYC).", "DD-RSH-CAM relaxation of the host's own cell in our DFT code (6 atoms): 35 s on 8 vCPUs (AMD EPYC).", "DD-RSH-CAM band edges of the host in our DFT code (6 atoms): 24 s on 8 vCPUs (AMD EPYC).", "DD-RSH-CAM relaxation, with a search for lower states, in our DFT code, 11 runs (60 atoms): 947 to 12,861 s each on 8 vCPUs (AMD EPYC, Intel Xeon).", "DD-RSH-CAM single point, with a search for lower states, in our DFT code (60 atoms): 1,169 s on 8 vCPUs (Intel Xeon)."]}